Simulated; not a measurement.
{"property": "adsorption energy", "adsorbate": "Mo(CO)6", "adsorbate_name": "hexacarbonylmolybdenum", "adsorbate_formula": "C6MoO6", "surface": "bare amorphous InGaZnO₄", "series": ["Adsorption of compounds of Mo on bare amorphous InGaZnO₄, changing the ligands"], "definition": "The energy of the slab with one adsorbate, less those of the relaxed clean slab and the free adsorbate, so that a negative one means binding. It has no zero-point, thermal or spin–orbit term.", "method": "Plane-wave PAW DFT, with a dipole correction and Gaussian smearing of 0.01 eV, extrapolated to none. r²SCAN+rVV10 relaxed the slabs at a cutoff of 570 eV with the Γ point. rev-vdW-DF2, RPBE-D3, HSE06-D3 and ωB97M-V are self-consistent single points on those structures, at 510 eV (570 for ωB97M-V). D3 is the dftd3 library's, with zero damping for RPBE and Becke–Johnson damping for HSE06. The free adsorbate is in a box, at Γ, relaxed from a conformer that the learned potential OrbMol chose. The DFT code's cutoffs are the middle of a smooth edge, and its single points have its search for lower electronic states. The slab's runs have no spin, and that with the adsorbate was tested for a magnetic state.", "slab": "The slab was cut from a glass that the learned potential PET-MAD-S 1.6 quenched from the melt, and that r²SCAN+rVV10 relaxed to zero stress. Its lower part is held, and carries three split water molecules. That potential placed the water, and annealed the slab, and r²SCAN+rVV10 then chose among several forms. Its cell has 51 O, 12 Zn, 12 In, 12 Ga and 6 H, and one adsorbate on one side, which is 0.86 per nm².", "search": "The learned potential PET-MAD with D3 and another learned potential proposed poses from 240 starts and 64 further moves. DFT took a few steps in 11 trials, and went on to relax 6. The search was for the whole molecule, and didn't look for its reactions, whose products may lie much lower. DFT also started from the structure that was found for W(CO)6 on the same slab, with its metal replaced. Starts were put in contact, so a barrier may lie between the gas and a structure here.", "known_errors": "Against 25 measured energies of small molecules on bare MgO, TiO₂ and ZnO, r²SCAN+rVV10 passed our check. It missed them by 0.12 eV on average (20% of their mean), always binding too strongly, and changes between like cases by 0.08 eV (23%). The other methods' errors in the energies were 9% in rev-vdW-DF2, 17% in RPBE-D3, 24% in HSE06-D3 and 19% in ωB97M-V. None of those adsorbates had Mo, so this case counts as unchecked. In 76 adsorptions of molecules on silicon and, less often, its oxide and nitride, mostly weak ones, the mean differences from our values corrected to CCSD(T) were 8% (0.05 eV) for r²SCAN+rVV10, 10% for rev-vdW-DF2, 12% for ωB97M-V, 15% for RPBE-D3 and 17% for HSE06-D3. In 70 random cases, two searches that were at least as thorough as this one differed by over 0.05 eV in five (by up to 1.2 eV, or about 50%), and in a sixth only one of them found a minimum with the molecule whole. So a lower structure is missed in a few per cent or more. In 25 cases, 1.3 to 2 times the area moved the energy by 0.02 eV on average (1%), and 0.19 at most. In 27 cases on nine crystalline faces, a slab half as thick again moved it by 0.01 eV on average (1%) and 0.08 at most, but on rutile TiO₂(110) the thickness moved it by up to 0.3 eV (12%). ", "notes": ["This is one patch of 1.2 nm² of one glass, whose sites differ from each other and from other patches'."], "adsorption_energy_eV": {"r²SCAN+rVV10": -1.4, "rev-vdW-DF2": -0.88, "HSE06-D3": -1.38, "ωB97M-V": -1.34}, "in_r²SCAN+rVV10": {"geometry": {"about": "A bond here is a distance within 0.4 Å of the sum of two covalent radii, or 0.3 Å with H.", "binding": "1 of its C is bonded to 1 O of the surface; its Mo is bonded to 1 Ga of the surface; 1 of its O is bonded to 1 Zn of the surface. Within the slab 1 Ga–O bond opened.", "bonds_to_the_surface": {"adsorbate C (which had bonds to 1 Mo and 1 O) to surface O (which had bonds to 2 Ga)": {"ang": [1.31], "bond_index_ICOBI": [1.24]}, "adsorbate Mo (which had bonds to 6 C) to surface Ga (which had bonds to 4 O)": {"ang": [2.72], "bond_index_ICOBI": [0.33]}, "adsorbate O (which had bonds to 1 C) to surface Zn (which had bonds to 3 O)": {"ang": [2.05], "bond_index_ICOBI": [0.17]}}, "height_of_its_lowest_O_over_the_outermost_O_ang": -1.06, "its_most_changed_bonds_free_and_adsorbed_ang": {"Mo–C": [[2.054, 2.281], [2.054, 2.002], [2.054, 2.085], [2.054, 2.034]], "C–O": [[1.141, 1.257], [1.141, 1.151], [1.141, 1.135], [1.141, 1.14]]}, "angles_free_and_adsorbed_deg": {"at its bonded C": [[179.9], [126.3]]}, "largest_move_in_the_slab_but_for_H_ang": {"O": 1.18}, "shortest_distance_to_its_periodic_images_ang": 5.61}, "parts_of_the_energy_eV": {"straining_the_slab": 3.8, "straining_the_adsorbate": 2.16, "between_its_periodic_images_without_the_slab": -0.01, "joining_the_two_in_those_shapes": -7.35}, "rVV10's_term_within_the_whole_eV": -0.69, "bader_charges_e": {"net_on_the_adsorbate's_atoms": 0.25, "at_its_closest_bonds_before_and_after": {"adsorbate C (which had bonds to 1 Mo and 1 O)": [0.93, 1.3], "surface O (which had bonds to 2 Ga)": [-1.22, -1.25], "adsorbate Mo (which had bonds to 6 C)": [1.45, 1.38], "surface Ga (which had bonds to 4 O)": [1.89, 1.53]}}, "dipole_of_the_free_adsorbate_debye": 0.0, "shift_of_the_vacuum_level_on_adsorption_eV": -0.54, "other_relaxed_structures": [{"binding": "1 of its O is bonded to 1 Zn of the surface.", "closest_bonds": ["adsorbate O (which had bonds to 1 C) to surface Zn (which had bonds to 3 O), 2.25 Å"], "energy_from_the_same_zero_eV": -1.07}, {"binding": "1 of its C is bonded to 1 O of the surface; 1 of its O is bonded to 1 Ga of the surface; 1 of its O is bonded to 1 Zn of the surface. Within the slab 1 Ga–O bond opened.", "closest_bonds": ["adsorbate C (which had bonds to 1 Mo and 1 O) to surface O (which had bonds to 2 Ga), 1.30 Å", "adsorbate O (which had bonds to 1 C) to surface Ga (which had bonds to 4 O), 1.84 Å"], "energy_from_the_same_zero_eV": -1.04}, {"binding": "No atom of it is within bonding distance of the surface, and it has no ordinary hydrogen bond.", "energy_from_the_same_zero_eV": -0.97}], "structure": {"about": "In Å, from the slab's nearest atom, with z along the outward normal.", "cell_ang": [[10.829, 0.0, 0.0], [0.318, 10.751, 0.0], [0.0, 0.0, 32.0]], "adsorbate": ["Mo -2.12 2.12 0.42", "C -3.39 3.03 -0.83", "O -4.16 3.68 -1.39", "C -3.65 2.59 1.68", "O -4.52 2.83 2.38", "C -1.18 3.95 0.44", "O -0.64 4.95 0.37", "C -2.93 0.26 0.11", "O -3.38 -0.76 -0.13", "C -0.08 1.29 -0.16", "O 0.94 1.97 -0.46", "C -1.14 1.63 2.20", "O -0.65 1.42 3.20"], "nearest_atoms_of_the_slab": ["O 0.00 0.00 0.00", "Zn 1.15 3.31 -1.99", "Ga -1.46 1.69 -2.18", "Ga 0.55 -0.80 -1.61", "Zn -6.35 2.93 -2.70", "O -0.29 0.29 -2.75", "O 2.50 2.08 -2.88", "O -5.66 1.28 -1.99", "O -3.54 5.04 -3.86", "O -6.50 4.76 -2.74", "O -3.92 6.66 -1.26", "O -0.61 3.19 -2.78", "In -5.84 6.24 -1.47", "Zn 3.49 0.58 -1.94", "O 2.39 -0.77 -1.49", "Zn -4.40 1.04 -3.41", "O -5.37 2.79 -4.42", "Ga -3.17 6.61 -2.86", "O -1.35 6.19 -2.76", "O 1.53 5.16 -2.29", "O -2.53 1.09 -3.58", "Ga 0.40 6.58 -2.61", "Ga -5.00 4.56 -4.90"]}}, "orbital_levels_from_the_vacuum_eV": {"about": "A thin slab's edges differ from a thick crystal's, and may be those of either face. An empty level within 1.2 eV of the vacuum is left out.", "r²SCAN+rVV10": {"clean_slab_over_the_whole_zone": {"highest_filled": -7.22, "lowest_empty": -5.28}, "free_adsorbate": {"highest_filled": -6.56, "lowest_empty": -2.65}, "with_the_adsorbate_on_the_mesh": {"highest_filled": -6.57, "lowest_empty": -4.68, "shares_of_those_on_the_adsorbate": [0.93, 0.02]}}, "HSE06": {"clean_slab_over_the_whole_zone": {"highest_filled": -8.01, "lowest_empty": -4.99}, "free_adsorbate": {"highest_filled": -6.91, "lowest_empty": -2.27}, "with_the_adsorbate_on_the_mesh": {"highest_filled": -6.97, "lowest_empty": -4.36, "shares_of_those_on_the_adsorbate": [0.95, 0.01]}}}, "runs_below": "They are those on the slab with its adsorbate, and any that ran out of memory. The references' had like inputs, and are left out with their warnings. The first steps were stopped after six on purpose, which the DFT code can call a failure.", "run_times": ["relaxations with a learned potential, and not DFT (106 atoms): 46 s on one shared H100.", "search for poses with the learned potential PET-MAD-S 1.6.0 and D3 (106 atoms): 1,343 s on 16 vCPUs (AMD EPYC).", "r²SCAN+rVV10 first steps from several poses in the DFT code, 3 runs (106 atoms): 356 to 919 s each on 8 vCPUs (AMD EPYC, Intel Xeon).", "r²SCAN+rVV10 relaxation, 6 runs (106 atoms): 176 to 796 s each on 8 vCPUs (AMD EPYC, Intel Xeon).", "r²SCAN+rVV10 single point, 4 runs (106 atoms): 136 to 214 s each on 8 vCPUs (AMD EPYC).", "rev-vdW-DF2 and RPBE single points (106 atoms): 90 s on 8 vCPUs (Intel Xeon).", "HSE06 single point (106 atoms): 272 s on 8 vCPUs (AMD EPYC).", "run in the DFT code that needed more memory: 506 s on 8 vCPUs (AMD EPYC).", "ωB97M-V single point (106 atoms): 629 s on 16 vCPUs (AMD EPYC)."]}